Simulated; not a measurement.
{"material": "amorphous In₈₀Si₂₀ oxide", "nominal_atomic_percent": {"In": 30.77, "O": 61.54, "Si": 7.69}, "how_its_cells_were_made": "The learned potential PET-MAD-S 1.6 cooled 6 melts of about 98 atoms (starting temperature 3200 to 3900 K) at 71 to 87 K/ps, with its pressure corrected to DFT's, to 45% of their starting temperature, and then to 300 K in a few ps. VASP, in r²SCAN+rVV10 without spin, then relaxed each glass's atoms and volume at 0 K. Springs kept the hot anions from pairing. So fast a quench leaves more disorder than a real glass has, and the composition may really crystallise or unmix.", "cell": "Number 2 of 6. One cell's values scatter about the glass's.", "atoms_in_the_cell": {"In": 30, "O": 59, "Si": 7}, "structure": {"method": "A learned potential's quench, last relaxed in r²SCAN+rVV10 by our DFT code.", "cubic_cell_side_angstrom": 10.845, "positions_angstrom": {"In": [[3.25, 7.49, 3.49], [6.31, 10.33, 2.65], [1.28, 2.12, 2.01], [5.01, 9.57, 5.96], [1.73, 10.17, 7.68], [9.46, 0.48, 1.37], [2.54, 9.86, 10.81], [4.6, 7.24, 10.05], [0.75, 1.71, 9.59], [3.95, 3.69, 5.76], [9.37, 1.3, 4.32], [1.71, 5.11, 0.53], [10.65, 6.88, 5.57], [7.9, 7.06, 7.93], [6.99, 3.26, 6.91], [0.51, 8.53, 2.12], [10.18, 9.17, 9.62], [6.66, 3.05, 3.24], [8.36, 8.92, 4.55], [4.46, 1.07, 8.36], [8.1, 0.13, 7.2], [4.33, 2.25, 0.96], [9.23, 4.06, 1.68], [7.32, 7.4, 1.3], [9.19, 4.04, 9.25], [6.89, 6.04, 4.59], [1.97, 6.84, 8.32], [3.04, 10.59, 3.13], [6.58, 9.62, 9.8], [0.61, 3.91, 6.56]], "O": [[5.55, 1.41, 2.53], [7.92, 3.26, 10.83], [10.49, 4.89, 10.65], [7.82, 4.79, 3.21], [10.62, 4.93, 4.82], [9.75, 10.36, 5.49], [3.87, 7.79, 5.49], [2.54, 1.63, 3.93], [3.99, 7.62, 7.98], [1.25, 0.15, 5.74], [2.57, 0.71, 9.3], [10.81, 3.14, 8.34], [9.76, 6.96, 9.28], [6.13, 10.71, 8.11], [10.56, 2.11, 0.5], [0.72, 8.63, 6.38], [2.91, 5.98, 9.91], [3.6, 10.66, 6.89], [5.47, 6.35, 0.94], [8.59, 7.14, 5.89], [0.57, 4.22, 2.42], [4.38, 9.32, 10.1], [6.96, 9.9, 5.68], [9.29, 8.21, 0.59], [0.64, 5.86, 7.21], [2.68, 8.72, 1.8], [5.11, 3.92, 1.97], [0.08, 0.67, 2.94], [8.02, 4.88, 7.79], [5.02, 2.74, 7.31], [3.1, 5.76, 1.95], [8.59, 5.86, 0.8], [8.59, 2.28, 2.6], [0.35, 10.05, 0.55], [2.34, 4.23, 4.48], [5.63, 1.86, 10.19], [2.91, 0.69, 1.31], [6.45, 9.22, 0.97], [8.03, 1.79, 5.85], [4.95, 6.11, 3.55], [2.43, 3.13, 0.49], [0.49, 6.87, 0.86], [7.89, 0.52, 10.73], [8.32, 10.51, 3.04], [1.33, 6.59, 3.76], [2.3, 2.48, 6.51], [6.03, 6.64, 6.49], [7.19, 7.74, 3.35], [1.48, 8.69, 9.2], [7.84, 2.07, 8.58], [8.41, 9.27, 8.43], [3.56, 5.42, 6.77], [0.17, 2.39, 5.11], [5.98, 3.93, 5.08], [1.66, 9.35, 4.0], [4.72, 9.65, 3.81], [6.64, 7.47, 9.54], [10.75, 0.09, 8.53], [10.33, 8.48, 4.01]], "Si": [[9.89, 6.61, 0.07], [4.68, 5.48, 2.07], [1.61, 1.65, 5.27], [1.09, 4.97, 3.81], [4.41, 6.77, 6.66], [0.41, 9.64, 5.08], [7.29, 1.93, 10.13]]}}, "density": {"method": "The volume that VASP's r²SCAN+rVV10 gave after the learned potential's quench.", "known_error": "It was 4% from the measured density (root mean square) in 45 oxide glasses and dense films.", "g_per_cm3": 5.97}, "thermal_conductivity": {"method": "Calculated by the harmonic theory of Allen and Feldman, in r²SCAN+rVV10 without spin, by our plane-wave PAW DFT code. That relaxed the cell's atoms again at its volume, to 0.003 eV/Å, and found its force constants by perturbation theory, at 500 eV and Γ. They were interpolated to 4×4×4 wavevectors, with the long-ranged forces of the Born charges. A mode's diffusivity sums its couplings to the others by the heat flux, and we gave that sum's delta function a Gaussian's standard deviation of 1.1 meV, which is four spacings of the lower half of the modes. The modes have Bose–Einstein statistics, and the structure is frozen at every temperature. Anharmonicity, the long free paths of sound waves, any electrons' heat and a film's interfaces are left out.", "known_error": "It usually reads low, and it failed its check on films. For about 55 bulk oxide glasses at room temperature, it gave a median 0.8 of the measured value, and 0.65 to 1.1 for eight in ten. About a quarter of those were measured as diffusivities, which we multiplied by our own heat capacities. For 19 oxide and nitride films the median was 0.8 too, but that range was 0.5 to 1.6, and it predicted the changes between one laboratory's films no better than assuming none. In–Zn and In–Ga–Zn oxides read 0.45 to 0.75, and no oxide of Hf or Zr could be checked. Other temperatures are nearly unchecked, and the cold values can be much lower still, as Si₃N₄'s was at 100 K.", "cautions": ["Some of these results are doubtful; see the notes after them."], "at_300_k_w_per_m_k": 0.691, "along_x_y_and_z_at_300_k_w_per_m_k": [0.687, 0.74, 0.647], "by_temperature_w_per_m_k": {"100 K": 0.417, "150 K": 0.529, "200 K": 0.604, "250 K": 0.655, "300 K": 0.691, "400 K": 0.736, "500 K": 0.76, "600 K": 0.774}, "notes_on_the_results": {"cautions": ["In this cell, some interpolated modes away from Γ are imaginary, and are left out."]}}, "dielectric_response": {"method": "Perturbation theory in r²SCAN+rVV10 by our DFT code, on a shifted 2×2×2 mesh, with the ions' part from the harmonic modes at Γ. One soft mode can dominate that part in a cell.", "known_error": "These weren't themselves checked against measurements. In 356 oxide cells both constants were a median 2% above those of a method in VASP, whose static constant erred by about 25% against measured oxides. That one was 1.6 to 1.8 times too high for five of nine films with much La or Zr, and only 0.4 to 0.6 of the four highest measured constants, those of Nb₂O₅, SrTa₂O₆, LaLuO₃ and a bismuth borate.", "electronic_dielectric_constant": 3.94, "static_dielectric_constant": 20.3, "mean_born_charges_e": {"In": 3.25, "O": -2.04, "Si": 3.27}}, "run_times": ["r²SCAN+rVV10 relaxation, perturbation theory with a field and Allen–Feldman sums in our DFT code (96 atoms): 473 s on 16 vCPUs (AMD EPYC)."]}